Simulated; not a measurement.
{"formula": "Cs3PuNb2O8", "space_group": "P-3m1", "property": "electric field gradients and quadrupole couplings", "method": {"name": "r²SCAN+U (U = 1 eV on Pu)", "program": "dft", "known_error": "In our tests on 74 crystals, none a known magnet or with a U, 83 quadrupole couplings lay typically 10% from the measured ones, but small ones can be far off, and in four salts with nearly degenerate d orbitals Fe's Mössbauer splittings were mostly 1.6 to 3 times too large."}, "notes": ["The gradients are for atoms at rest. Vzz is the tensor's principal value of largest size. A coupling is the size of eQVzz/h, for the isotope's tabulated quadrupole moment Q (Stone, IAEA, INDC(NDS)-0833, 2021). A site's number counts its element's sites in the structure's order.", "Spin–orbit coupling is left out, which can move the gradients at and beside Pu. In our tests it moved some heavy elements' by next to nothing, and Bi's in Bi₂Se₃ by over half.", "The remaining notes are on the crystal's structure and ground state.", "With spin–orbit coupling a gap in r²SCAN+U is usually too narrow, so it needn't be nearer the real one than the gap without.", "r²SCAN+U can choose the wrong magnetic order, or give one to a crystal that really has none."], "caution": "The crystal's structure or ground state is in some doubt; see the notes after the results.", "values": {"sites": {"Cs1": {"Vzz_1e21_V_per_m2": -4.49, "asymmetry": 0.0, "isotope": "133Cs", "quadrupole_coupling_size_MHz": 0.372, "highest_NQR_line_MHz": 0.08}, "Cs2": {"Vzz_1e21_V_per_m2": -0.45, "asymmetry": 0.8, "isotope": "133Cs", "quadrupole_coupling_size_MHz": 0.037, "highest_NQR_line_MHz": 0.007}, "Pu": {"Vzz_1e21_V_per_m2": null}, "Nb": {"Vzz_1e21_V_per_m2": -0.68, "asymmetry": 0.02, "Vzz_axis": "along c (towards a neighbouring O)", "isotope": "93Nb", "quadrupole_coupling_size_MHz": 5.25, "highest_NQR_line_MHz": 0.876}, "O1": {"Vzz_1e21_V_per_m2": -1.27, "asymmetry": 0.02, "isotope": "17O", "quadrupole_coupling_size_MHz": 0.787, "highest_NQR_line_MHz": 0.236}, "O2": {"Vzz_1e21_V_per_m2": -0.95, "asymmetry": 0.78, "isotope": "17O", "quadrupole_coupling_size_MHz": 0.587, "highest_NQR_line_MHz": 0.161}}}, "structure": {"cell": {"a": 6.403, "c": 8.368}, "sites": [["Cs", "1a", 0, 0, 0], ["Cs", "2d", "1/3", "2/3", 0.2929], ["Pu", "1b", 0, 0, 0.5], ["Nb", "2d", "1/3", "2/3", 0.7395], ["O", "2d", "1/3", "2/3", 0.9535], ["O", "6i", 0.1737, 0.8263, 0.6654]], "relaxed_in": "r²SCAN+U (U = 1 eV on Pu)", "starting_structure": "a calculated one from the Alexandria database"}, "ground_state": {"method": "r²SCAN+U", "program": "dft", "energy_above_hull_meV_per_atom": 3, "magnetic_order": "antiferromagnetic", "kind_of_order_is_decided_in_this_method": false}, "notes_on_the_results": {"notes": ["In 10²¹ V/m², Vzz comes out as +7.3 (asymmetry 0.00) at Pu. That isn't given as a value, since the f shell may be partly filled, and this calculation can't be relied on for which of its orbitals are filled.", "By Löwdin's projections, Nb's d orbitals hold 3.24 electrons, and dxy + dx²−y² − (dxz + dyz)/2 − dz² is −0.11, with z along the axis of Vzz. These counts move charge from anions to cations, so they compare only between sites with like neighbours, and to about 0.03 electron. A positive imbalance makes Vzz more positive, but uneven p orbitals, which aren't counted, often outweigh it.", "The gradients are those of the magnetic state, whose order, uneven filling of the orbitals or slight distortion can give a site a gradient or an asymmetry that the structure's symmetry forbids. Where it makes a site's atoms differ, the largest is given. Vzz runs from −0.95 to −0.76 at O2. An NQR line leaves out the hyperfine field of that order, which would split it.", "The remaining notes are on the crystal's structure and ground state.", "The ground state's moments on plutonium are the spins alone, without the orbital moments that spin–orbit coupling brings. The real moments on plutonium, and their order, may be quite different, or they may vanish.", "The magnetic order is undecided, since the lowest states are too close to rank with confidence.", "The gap depends on the order: in r²SCAN+U and on the same k-points, another state, with a net moment of 5.0 μB per formula unit, has a gap that is 0.14 eV narrower.", "An order of the f orbitals strains the crystal by up to 0.4% and shifts atoms by up to 0.04 Å, which is averaged out in the structure that is given.", "The electrons with a U may settle in several states, and this is the lowest that a search found in this cell."]}, "run_times": {"this_property": ["r²SCAN+U single point with electric field gradients (28 atoms, 72 k-points, spin-polarised): 35 s on 16 vCPUs (Intel Xeon).", "r²SCAN+U single point (28 atoms, 72 k-points, spin-polarised): 83 s on 16 vCPUs (Intel Xeon).", "Together these used 31 vCPU-minutes."]}}